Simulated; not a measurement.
{"formula": "C6H12BNO6", "space_group": "C222_1", "property": "spin–orbit splittings at the band edges", "method": {"name": "r²SCAN with spin–orbit coupling", "program": "dft", "known_error": "In our tests on 11 semiconductors with no atom heavier than tellurium, r²SCAN's split-off energies were typically 5% under the measured ones (in Carrier and Wei, arXiv:cond-mat/0403409), while its gaps are usually too narrow, and its spin splittings have had only one test against measurement (Sakano et al., arXiv:1205.3005)."}, "notes": ["The bands, and so the gap, were made self-consistent with spin–orbit coupling, with no atom moved.", "Coordinates of k are in the reciprocal axes of the conventional cell.", "The remaining notes are on the crystal's structure and ground state.", "In a crystal of molecules, the gap in r²SCAN+rVV10 was typically 35 to 45% narrower than by G₀W₀ in our tests."], "values": {"r²SCAN_gap_without_the_coupling_eV": 5.32, "r²SCAN_gap_with_the_coupling_eV": 5.32, "valence_top_at": "zone-boundary point k = (0, 1, 0)", "conduction_bottom_at": "zone-boundary point k = (0, 1, 0)", "valence_spin_splitting_meV": 0, "valence_spin_splitting_coefficient_α_eV_Å": "under 0.05", "conduction_spin_splitting_meV": 0, "conduction_spin_splitting_coefficient_α_eV_Å": "under 0.05"}, "structure": {"cell": {"a": 9.463, "b": 11.623, "c": 8.174}, "sites": [["C", "8c", 0.1493, 0.1555, 0.1101], ["C", "8c", 0.1756, 0.2167, 0.9487], ["C", "8c", 0.2216, 0.1326, 0.8171], ["H", "8c", 0.01, 0.43, 0.974], ["H", "8c", 0.072, 0.0864, 0.095], ["H", "8c", 0.1067, 0.2169, 0.1977], ["H", "8c", 0.1306, 0.4801, 0.1023], ["H", "8c", 0.2473, 0.1191, 0.1577], ["H", "8c", 0.2423, 0.2177, 0.4641], ["B", "4b", 0, 0.7992, 0.25], ["O", "8c", 0.0504, 0.2673, 0.8855], ["O", "8c", 0.1225, 0.1227, 0.7061], ["O", "8c", 0.1663, 0.4195, 0.3125], ["N", "4a", 0.5715, 0, 0]], "relaxed_in": "r²SCAN+rVV10", "starting_structure": "a measured one from the Crystallography Open Database"}, "ground_state": {"method": "r²SCAN+rVV10", "program": "dft", "energy_above_hull_meV_per_atom": 119, "magnetic_order": "none"}, "notes_on_the_results": {"notes": ["Without the coupling, the conduction edge at the zone-boundary point k = (0, 1, 0) has three levels within 184 meV. With it, the second pair of levels there lies 69 meV higher than the first, and the third 184 meV higher. The closest fit to one threefold level has a split-off energy of 1.2 meV. That doesn't count as a value, since unrelated levels can fit so small an energy by chance.", "Without the coupling, the valence edge isn't a threefold level that lies clear of the other bands, so it gets no split-off energy.", "Spins at the valence edge: the band's two branches lie within 1 meV of each other. Near the zone-boundary point k = (0, 1, 0) they have no splitting that is linear in k, or one with a coefficient under 0.05 eV Å. The fit gives about 0.006, which is too small to be resolved here.", "Spins at the conduction edge: the band's two branches lie within 1 meV of each other. Near the zone-boundary point k = (0, 1, 0) they have no splitting that is linear in k, or one with a coefficient under 0.05 eV Å.", "The remaining notes are on the crystal's structure and ground state.", "Its volume ends 6% smaller than in the measured structure from which it began. The calculation leaves out thermal and zero-point expansion."]}, "run_times": {"this_property": ["r²SCAN single point (52 atoms, 3×3×3 k-mesh): 34 s on 4 vCPUs (Intel Xeon).", "r²SCAN single point (52 atoms, 96 k-points): 9 s on 16 vCPUs (AMD EPYC).", "r²SCAN single point with band energies, 2 runs (52 atoms, 3×3×3 k-mesh): 7 s (bands at 15 k-points) and 12 s (bands at 32 k-points) on 16 vCPUs (AMD EPYC).", "r²SCAN+SOC single point with band energies (52 atoms, 3×3×3 k-mesh, with a search for the band edges over many further k-points): 55 s on 16 vCPUs (AMD EPYC).", "Together these used 24 vCPU-minutes."]}}